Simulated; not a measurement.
{"film": "Rh", "face": "Rh(100)", "precursor": "Rh(acac)(CO)2", "co_reactants": ["N2H4"], "abbreviations": {"Hacac": "acetylacetone (enol), C5H8O2", "acac": "acetylacetonate, C5H7O2"}, "about": "A calculated cycle of thermal atomic layer deposition (ALD), in growth on one face of the film itself, so it says nothing of nucleation on another material. Its values are calculated, and use a measurement only where they say so. The precursor and the process may never have been tried, and volatility wasn't calculated. * marks an adsorbed species, (g) a gas and (s) a solid. Formulas show which atoms are joined, and no multiple bonds.", "caveat": "In rev-vdW-DF2's tests of this slab with Cl, CO and an adatom, a finer k-mesh than the energies' moved an energy of adsorption by up to 0.01 eV (0.6%), a wider cell (where the site was the same) by 0.007 eV (0.4%), and more held layers by 0.02 eV (1.1%), where the percentages are of those energies' mean size.", "series": ["Thermal ALD on Rh(100) with N2H4, in which the metal's precursor changes", "Thermal ALD on Rh(100) from Rh(acac)(CO)2, in which the co-reactant changes", "Thermal ALD from Rh(acac)(CO)2 and N2H4, in which the film or its face changes"], "conditions": "Rh(acac)(CO)2 at 10 Pa for 2 s, then N2H4 at 100 Pa for 10 s, each followed by 5 s in vacuum.", "method": {"slab": "The slab was cut from the crystal at rev-vdW-DF2's lattice (a = 3.811 Å), and is 7.6 Å thick, with its lowest 60% of atoms held. In rev-vdW-DF2 its surface energy is 14% above that of the lowest face that was tried, (111).", "dft": "Plane-wave PAW DFT in our DFT code. Each adsorbed fragment and each step was calculated alone on a slab about 11 to 14 Å wide. Learned potentials proposed poses and paths, and rev-vdW-DF2 gave the structures and the adsorbates' harmonic vibrations. r²SCAN+rVV10, optB88-vdW and RPBE are single points on those. optB88-vdW is close kin to rev-vdW-DF2, so their agreement shows little. RPBE has no dispersion, and can leave a molecule unbound on those structures, which acts as a false barrier to its landing, so its kinetics means little for bulky precursors.", "network": "The steps were listed by rule: the loss of each ligand, the scissions of small fragments, chosen transfers of H and of ligands, and the ways to volatile products. A step outside that list may be faster. A metal complex or silane that any of our cycles doses is taken only in the pose in which it lands, even where a step makes it on the face. Some have a form that is lower by 0.2 to about 2 eV, so such a step can be far too slow. A larger ligand breaks down only by the one or two routes that a rough search with the learned potential PET-MAD found easiest, and takes H in one order. That choice matters: for one Ru precursor, adding other cycles' carbon fragments cut the growth 7 to 600 times, and the precursor's own deposition thousands of times.", "rates": "Harmonic transition-state theory, on the adsorbates' own modes less a saddle's lowest, with those under 50 cm⁻¹ raised to that, and ideal gases with their full entropy. There's no tunnelling, and equivalent paths count once. Diffusion and a molecule's landing in its adsorbed state are assumed to have no barrier. An atom joins or leaves a solid, with no barrier, as a bare adatom. On a flat face a lone one usually lies well above the solid, so the last ligand may leave more easily at a real step or island. A metal atom can also do so with one of the face's O, as at a kink, and in a further run with one halogen. Either can give etching, which may or may not be real. Where DFT's layers of a compound film's own elements, or of Al or Zn, gather into islands, atoms also pass straight between those and the solids, which can speed etching as well as growth, though a step's values are a lone adatom's. Other atoms first have to leave theirs.", "simulation": "Our own mean-field rate equations, with 15 sites a nm² and nothing fitted to measurements, ran from the clean face for up to 100 cycles. Residues can go on building up for thousands, so even a growth that isn't marked as still changing may later fall, or stop. By-products never return, one with a metal, Si or B but no C or H leaves no faster than its vapour pressure in that functional allows (where it isn't also a reactant, and the calculated solids and 100 Pa of O2 can make it up; RPBE's is often many powers of ten above the others', and can give false etching), and the face keeps its structure. In a cycle, residues stay on top and block the face, and a solid that their chemical potentials favour is only noted. The precursor was also run by itself, on the steps that all its cycles on this face share, and once more with its metal's carbides, nitrides, oxides and phosphides free to grow and one atomic layer of the film within reach. Any carbon of its own can also become graphite, with no barrier, in a third such run, and in no other. In those three its own O, and its N except on a nitride, are crowded as its other fragments are. No other solid has a surface of its own, so the model can miss the growth of an oxide that ends a real window. The cycles ended sooner only where they repeated exactly, or were very slow to integrate. Any others are marked as still changing if their deposit varied by over 5% plus 0.005 atoms a nm² in the last 30, unless they swing. A swing's mean can depend on the time steps. Bare foreign adatoms that are under 1e-20 a site name no solid, unless the face also holds islands of them, or bare carbon chains.", "crowding": "A fragment's binding weakens as in DFT's layers of it, or of one with the same two or more atoms other than H, and steeply beyond the densest, which a small cell can make too sharp for a large ligand. Any other, and NH3, is raised by the layer's spreading pressure times its van der Waals footprint, and if it's volatile by at most its binding. Any attraction in DFT's layers is left out, unless single atoms gather into islands. A gas with a calculated vapour pressure counts as volatile above 1e-4 Pa, a sharp switch that can itself start or stop the growth. Only this cycle's own layers lend their curves, so another cycle on this face may crowd the same fragment differently. A molecule that may lie on top of the layer takes almost no room, so one that evaporates slowly can pile up past a layer. A metal complex's saddle is raised as its reactants are, and any other by the mean of its two sides. There are no hydrogen bonds between unlike species, so NH3 and H2O are hindered too much. In 5678 of our rev-vdW-DF2 calculations of a fragment or a saddle in a layer of another, made after this rule was chosen, the mean rise was 0.52 eV, and 0.80 eV by this rule, whose mean error was 0.50 eV (77% of the rises' mean size). 40% of those layers were of O, CO, Cl or F, and 75% on pure metals. A full layer can jam, since a step's products need their whole size in it, which can give a false lack of growth. Growth can be very sensitive to those sizes: making one residue 7% smaller cut one cycle's a hundredfold, and giving fragments that differ only in H their own sizes, in place of one, moved some onsets by over 200 K, in several functionals alike. The model also assumes that H crowds only H, that bare metal atoms crowd only each other, that a co-reactant's own O, N, halogen, Si, B, Al or Zn species crowd only each other (but for O beside a halide or oxide precursor), and that all the rest crowd each other. In DFT's layers those groups do crowd each other. The assumption stands in for a real layer's defects and for reactions on top of it, so the groups' amounts can add up to more than a real face holds. One further run has a single group. Where a layer was calculated in two cells, and its lone fragment binds more strongly in the wider one than in the narrower, that gain is left out, as is any smaller repulsion."}, "checks_against_measurements": ["This model missed our pass mark against published processes (70% of each outcome right, and temperatures within 50 K, better than guessing their median and 75% in order). So did an earlier version, whose cases guided its changes. It ran at its own doses, on flat faces, and is fitted to no case, but wasn't built blind to any. Growth counted, self-limited or not, at any temperature that the paper tried, unless one foreign solid stayed favoured. The figures are rev-vdW-DF2's. Its new cases are too few for a pass. Of 6 processes that grew the metal, it grew it in 3, but all of those are just old cases with one more dose. In 6 that grew an oxide or a nitride, it grew no metal, but nothing else either. For 7 precursors, its temperatures of decomposition were a mean 219 K from the published ones (42% of the absolute temperature; +162 K with its sign), or 120 K (23%; +40 K) if their carbon can become graphite, against 85 K for guessing their median. Many of the published ones are only upper bounds, and one is disputed. On the old cases, which are no test of the changes, it grew the metal in 19 of the 24 that did (RPBE in 4, and rev-vdW-DF2 in 2 if every adsorbate crowds every other), and wrongly in 3 of the 11 that didn't. It was off by 78 K (16%; +58 K) in 18 lowest reported temperatures of growth, against 47 K for guessing, and by 267 K (50%; +255 K) in 8 of decomposition, or 126 K (24%; +37 K) with graphite, against 86 K. Temperatures outside 50 to 650 °C count as those ends, and without graphite 9 of the 15 precursors didn't decompose below 650 °C. Most of the processes that grew the metal burn the ligands of Ru, Rh or Ir, and none confirms the model's growth from a chloride, or of a silicide or an aluminide.", "The model also missed our pass mark on published processes for Co, Cu, Ni, Pt, W and four nitrides, with no silicide or aluminide among them. They were listed beforehand, but the model was then changed after runs on closely related cycles, and a few weren't calculated. In rev-vdW-DF2 it grew the metal in 13 of 15 that did (7 if every adsorbate crowds every other, and 4 in RPBE), though two of those were only a Cu precursor's own decomposition. The count stayed at 13 until more of nitrogen's steps were added, which made it 14, but that came after these results had been seen, so the gain is no test. It grew the metal in just 2 of 12 more that had been set aside as poorer tests. It grew a conducting nitride in 2 of 10 that did, and only from 450 °C. Of 28 that gave an oxide, another nitride or nothing, it wrongly grew the conductor in 11 (4 with that crowding), and nothing in 14. With O₂ or O₃ as the only co-reactant, all 12 processes of Co, Cu, Ni and W really gave oxides, but it gave the metal in 7. It was off by a mean 122 K (23% of the absolute temperature; +89 K with its sign) in 11 lowest reported temperatures of growth, most of all on the nitrides, against 79 K for guessing their median. In 11 temperatures of decomposition, many only bounds and none on Cu or Ni, it was off by 264 K (51%; +264 K), or 135 K (26%; +84 K) with graphite, against 66 K. Those figures count as 650 °C the 2 that didn't grow below that, and the 7 that didn't decompose (1 with graphite).", "Against the tabulated enthalpies of 26 whole reactions of 12 precursors (halides, carbonyls and RuO₄), for each molecule of precursor, the mean absolute error was 1.57 eV (47% of the mean size) in rev-vdW-DF2, 1.59 (47%) in r²SCAN+rVV10, 1.94 (57%) in optB88-vdW and 1.76 (52%) in RPBE. Every one was too far uphill in every method, so the methods' spread doesn't show this error. VASP repeated three of them in all but RPBE, and was a further 0.05 to 0.36 eV uphill (2% to 13% of the error). In rev-vdW-DF2, 93 differences between them of over 0.3 eV (5.1 on average) were 15% off, and 95% had the right sign. So rev-vdW-DF2 missed our pass mark (0.5 eV and 15%). For 3 that burn two precursors' ligands, the mean absolute error was 5.53 eV (8.9% of the mean size) in rev-vdW-DF2, 4.46 (7.1%) in r²SCAN+rVV10, 5.67 (9.1%) in optB88-vdW and 4.88 (7.8%) in RPBE. So rev-vdW-DF2 missed our pass mark (the same).", "Against 15 barriers of small molecules on Ru, Rh, Ir and NiAl, derived from measurements (three are those of functionals that match molecular beams, one of them RPBE), the mean absolute error was 0.41 eV (46% of the mean size) in rev-vdW-DF2, 0.50 (55%) in r²SCAN+rVV10, 0.35 (39%) in optB88-vdW and 0.16 (18%) in RPBE. On average rev-vdW-DF2 put the 7 from the gas 0.56 eV (77%) too low, the 5 splittings on the surface 0.29 eV (31%) too low and the 3 recombinations 0.28 eV (22%) too high. In rev-vdW-DF2, 29 differences between them of over 0.2 eV (0.87 on average) were 58% off, and 86% had the right sign. So rev-vdW-DF2 missed our pass mark (0.2 eV and 25%, with differences under 50% off and 85% right in sign). RPBE met it. Trends between faces are barely tested. No measured case had a halogen, a precursor or a large ligand, or was on Mo or a silicide.", "Against 9 binding energies of H, O and small molecules on Ru, Rh and Ir, derived from measurements, the mean absolute error was 0.33 eV (29% of the mean size) in rev-vdW-DF2, 0.49 (43%) in r²SCAN+rVV10, 0.33 (29%) in optB88-vdW and 0.29 (25%) in RPBE. In rev-vdW-DF2, all of them were too strong. RPBE's error is mostly that of NH₃ and two alkanes, which it binds too weakly or not at all. In rev-vdW-DF2, 7 differences between them of over 0.2 eV (0.61 on average) were 25% off, and 100% had the right sign. So rev-vdW-DF2 missed our pass mark (0.2 eV and 25%, with differences under 50% off and 85% right in sign). Trends between faces are barely tested. No measured case had a halogen, a precursor or a large ligand, or was on Mo or a compound."], "this_network": {"fragments": 66, "steps": {"with a saddle": 103, "with no saddle on their lowest proposed path": 1}, "layers": 17}, "how_steps_are_given": "Each functional's list is the reaction energy and the barrier (electronic, in eV), and log10 of the rate constant per second at 200, 300 and 400 °C. All are for the bare face, and count from reactants that lie apart, so crowding changes them. A rate is the constant times each reactant's coverage, and a landing's is for one site at its dose's pressure. The bonds and the prefactor are rev-vdW-DF2's, and the prefactor goes with the electronic barrier at 300 °C. The lists of fastest steps rank only scissions, chosen transfers and desorption, and not additions or most other reverse steps, which may be faster.", "cycle": {"simulation": "rev-vdW-DF2's at 375 °C", "outcome": "self-limited growth, with solid C favoured", "its last cycle's balance for each Rh atom, to two figures, without traces but with side reactions, which an endless supply of gas can make huge": "Rh(acac)(CO)2(g) + 130000 N2H4(g) → Rh(s) + 0.053 NHNH(g) + 2.9 HCN(g) + 4 CO(g) + 250000 H2(g) + 130000 N2(g) + 65 NH3(g)", "route": "One closed route along that cycle's net flows, for one unit of Rh. Others run beside it, so its net reaction needn't be the balance.", "net": {"reaction": "Rh(acac)(CO)2(g) + 3/2 N2H4(g) → Rh(s) + 3 HCN(g) + 4 CO(g) + 5 H2(g)", "electronic energy, and free energy at 200, 300 and 400 °C with each gas at 1 bar, in eV": {"rev-vdW-DF2": [8.06, 0.18, -1.14, -2.47], "r²SCAN+rVV10": [8.99, 1.11, -0.22, -1.55], "optB88-vdW": [7.64, -0.24, -1.56, -2.9], "RPBE": [7.05, -0.83, -2.15, -3.48]}, "agreement": "The functionals agree on the sign at 300 °C, where they differ by up to 1.93 eV, or 152% of its mean size.", "by_other_methods": {"about": "Enthalpy at 298 K, partly from measurement. The gases and the solid's free atoms are in each method, in Gaussians, with rev-vdW-DF2's vibrations. The atoms condense by their elements' measured enthalpies of sublimation (CRC Handbook, 2000), and a compound forms from its elements in rev-vdW-DF2. It has no spin–orbit coupling, whose lowering of a heavy atom would put deposition further downhill. No rate or simulation uses it. Against the tabulated enthalpies of 12 reductions of gaseous halides and oxides by H₂, the mean absolute error was 0.46 eV (20% of the mean size) in ωB97M-V, 0.55 (23%) in ωB97M(2) and 0.35 (15%) in CCSD(T). So ωB97M-V missed our pass mark (0.5 eV and 15%). On the 26 reactions by which the slabs' methods were checked, the mean absolute error was 0.72 eV (21% of the mean size) in ωB97M-V, 0.85 (25%) in ωB97M(2) and 0.32 (9.4%) in CCSD(T). On the 3 that burn ligands, the mean absolute error was 1.68 eV (2.7% of the mean size) in ωB97M-V, 1.68 (2.7%) in ωB97M(2) and 0.32 (2.1%) in CCSD(T) (on the 1 that gave a value). No scored case had Rh or Ir.", "enthalpy_at_25_°C_eV": {"CCSD(T)": 4.58, "ωB97M-V": 4.88, "ωB97M(2)": 5.09}}}, "doses": [{"dose": "Rh(acac)(CO)2", "sum": "Rh(acac)(CO)2(g) → Rh(s) + 4 CO(g) + 7/2 H2(g) + 3 C*", "steps": [{"step": "Rh(acac)(CO)2(g) → Rh(acac)(CO)2*", "rev-vdW-DF2": [-4.09, 0.0, 3.7, 3.7, 3.6], "r²SCAN+rVV10": [-4.88, 0.0, 3.7, 3.7, 3.6], "optB88-vdW": [-4.0, 0.0, 3.7, 3.7, 3.6], "RPBE": [-1.32, 0.0, 3.7, 3.7, 3.6]}, {"step": "Rh(acac)(CO)2* → Rh(CH3C(O)CHC(CH2)O)(CO)2* + H*", "rev-vdW-DF2": [-0.14, 0.5, 9.2, 9.9, 10.5], "r²SCAN+rVV10": [-0.26, 0.51, 9.1, 9.9, 10.4], "optB88-vdW": [-0.08, 0.53, 8.9, 9.7, 10.3], "RPBE": [0.04, 0.44, 9.8, 10.5, 10.9], "bonds_at_the_saddle": "C–H 1.44 Å", "log10_prefactor": 14.3}, {"step": "Rh(CH3C(O)CHC(CH2)O)(CO)2* → Rh(CO)2* + CH3C(O)CHC(CH2)O*", "rev-vdW-DF2": [-0.14, 0.44, 8.7, 9.5, 10.0], "r²SCAN+rVV10": [-0.13, 0.46, 8.5, 9.3, 9.9], "optB88-vdW": [-0.14, 0.41, 8.9, 9.7, 10.2], "RPBE": [-0.19, 0.38, 9.3, 10.0, 10.5], "bonds_at_the_saddle": "Rh–O 2.69 Å", "log10_prefactor": 13.3}, {"step": "CH3C(O)CHC(CH2)O* → CH2C(O)CHC(CH2)O* + H*", "rev-vdW-DF2": [-0.44, 0.26, 11.3, 11.6, 11.8], "r²SCAN+rVV10": [-0.57, 0.2, 12.0, 12.2, 12.3], "optB88-vdW": [-0.39, 0.34, 10.5, 10.9, 11.2], "RPBE": [-0.29, 0.38, 10.1, 10.6, 10.9], "bonds_at_the_saddle": "C–H 1.41 Å", "log10_prefactor": 13.9}, {"step": "CH2C(O)CHC(CH2)O* → CH2C(O)CHC(CH)O* + H*", "rev-vdW-DF2": [0.24, 0.77, 6.3, 7.6, 8.4], "r²SCAN+rVV10": [0.24, 0.81, 6.0, 7.2, 8.1], "optB88-vdW": [0.32, 0.86, 5.4, 6.8, 7.8], "RPBE": [0.25, 0.78, 6.3, 7.5, 8.4], "bonds_at_the_saddle": "C–H 1.61 Å", "log10_prefactor": 14.3}, {"step": "CH2C(O)CHC(CH)O* → CH2C(O)CHC(C)O* + H*", "rev-vdW-DF2": [-0.04, 0.64, 8.2, 9.2, 9.9], "r²SCAN+rVV10": [-0.04, 0.69, 7.6, 8.7, 9.5], "optB88-vdW": [0.03, 0.71, 7.4, 8.6, 9.4], "RPBE": [-0.2, 0.48, 9.8, 10.6, 11.1], "bonds_at_the_saddle": "C–H 1.42 Å", "log10_prefactor": 14.8}, {"step": "CH2C(O)CHC(C)O* → CH2C(O)CHCO* + C*", "rev-vdW-DF2": [-1.03, 0.89, 4.2, 5.8, 6.9], "r²SCAN+rVV10": [-1.3, 0.89, 4.2, 5.8, 6.9], "optB88-vdW": [-0.93, 0.95, 3.6, 5.3, 6.5], "RPBE": [-0.67, 1.0, 3.0, 4.8, 6.1], "bonds_at_the_saddle": "C–C 1.82 Å", "log10_prefactor": 13.6}, {"step": "CH2C(O)CHCO* → CHC(O)CHCO* + H*", "rev-vdW-DF2": [0.38, 0.96, 4.5, 6.1, 7.2], "r²SCAN+rVV10": [0.39, 1.02, 3.9, 5.6, 6.7], "optB88-vdW": [0.45, 1.05, 3.6, 5.3, 6.5], "RPBE": [0.35, 0.94, 4.8, 6.3, 7.3], "bonds_at_the_saddle": "C–H 1.59 Å", "log10_prefactor": 14.5}, {"step": "CHC(O)CHCO* → CC(O)CHCO* + H*", "rev-vdW-DF2": [0.04, 0.68, 7.7, 8.8, 9.6], "r²SCAN+rVV10": [0.02, 0.72, 7.3, 8.5, 9.3], "optB88-vdW": [0.1, 0.74, 7.0, 8.3, 9.1], "RPBE": [-0.12, 0.53, 9.3, 10.1, 10.7], "bonds_at_the_saddle": "C–H 1.46 Å", "log10_prefactor": 14.8}, {"step": "CC(O)CHCO* → OCCHCO* + C*", "rev-vdW-DF2": [-0.56, 0.8, 5.5, 7.0, 8.0], "r²SCAN+rVV10": [-0.67, 0.82, 5.3, 6.8, 7.9], "optB88-vdW": [-0.52, 0.84, 5.2, 6.7, 7.8], "RPBE": [-0.46, 0.9, 4.5, 6.1, 7.3], "bonds_at_the_saddle": "C–C 2.14 Å", "log10_prefactor": 14.0}, {"step": "Rh(CO)2* → Rh(CO)* + CO*", "rev-vdW-DF2": [0.14, 0.18, 10.3, 10.6, 10.8], "r²SCAN+rVV10": [0.11, 0.11, 11.1, 11.3, 11.4], "optB88-vdW": [0.18, 0.22, 9.9, 10.2, 10.5], "RPBE": [0.23, 0.35, 8.6, 9.2, 9.6], "bonds_at_the_saddle": "Rh–O 3.03 Å", "log10_prefactor": 12.2}, {"step": "OCCHCO* → CHCO* + CO*", "rev-vdW-DF2": [-0.97, 0.23, 11.4, 11.8, 12.1], "r²SCAN+rVV10": [-0.96, 0.31, 10.6, 11.2, 11.5], "optB88-vdW": [-0.96, 0.26, 11.1, 11.6, 11.9], "RPBE": [-1.18, 0.07, 13.0, 13.1, 13.1], "bonds_at_the_saddle": "C–C 1.78 Å", "log10_prefactor": 13.9}, {"step": "CHCO* → CO* + CH*", "rev-vdW-DF2": [-1.21, 0.3, 10.0, 10.5, 10.9], "r²SCAN+rVV10": [-1.34, 0.27, 10.3, 10.7, 11.1], "optB88-vdW": [-1.17, 0.36, 9.4, 10.0, 10.4], "RPBE": [-1.23, 0.3, 10.0, 10.5, 10.8], "bonds_at_the_saddle": "C–C 1.59 Å", "log10_prefactor": 13.1}, {"step": "Rh(CO)* → Rh* + CO*", "rev-vdW-DF2": [-0.11, 0.23, 10.5, 11.0, 11.3], "r²SCAN+rVV10": [-0.09, 0.24, 10.4, 10.9, 11.2], "optB88-vdW": [-0.16, 0.17, 11.1, 11.5, 11.7], "RPBE": [-0.18, 0.12, 11.7, 11.9, 12.1], "bonds_at_the_saddle": "Rh–C 2.56 Å", "log10_prefactor": 13.0}, {"step": "CO* → CO(g)", "times": "4", "rev-vdW-DF2": [2.12, 2.12, -6.1, -2.3, 0.3], "r²SCAN+rVV10": [2.33, 2.33, -8.4, -4.2, -1.3], "optB88-vdW": [2.06, 2.06, -5.5, -1.8, 0.7], "RPBE": [1.66, 1.66, -1.3, 1.7, 3.7], "log10_prefactor": 16.3}, {"step": "CH* → C* + H*", "rev-vdW-DF2": [-0.2, 0.64, 7.6, 8.6, 9.3], "r²SCAN+rVV10": [-0.31, 0.61, 8.0, 9.0, 9.6], "optB88-vdW": [-0.14, 0.74, 6.7, 7.8, 8.7], "RPBE": [-0.11, 0.73, 6.7, 7.9, 8.7], "bonds_at_the_saddle": "C–H 1.39 Å", "log10_prefactor": 14.3}, {"step": "2 H* → H2*, with no saddle by assumption", "times": "7/2", "note": "Many starts of H2* fell apart as they relaxed on the learned potential PET-MAD, so the simulation lets it split and rejoin with no saddle, beside any path that has one. DFT didn't test that.", "reaction_energy_eV": {"rev-vdW-DF2": 0.99, "r²SCAN+rVV10": 1.2, "optB88-vdW": 0.89, "RPBE": 0.8}}, {"step": "H2* → H2(g)", "times": "7/2", "rev-vdW-DF2": [0.05, 0.05, 11.3, 11.2, 11.2], "r²SCAN+rVV10": [0.08, 0.08, 11.0, 11.0, 11.0], "optB88-vdW": [0.07, 0.07, 11.1, 11.1, 11.1], "RPBE": [-0.05, 0.0, 12.4, 12.1, 11.9], "log10_prefactor": 11.7}, {"step": "Rh* → Rh(s)", "reaction_energy_eV": {"rev-vdW-DF2": -0.83, "r²SCAN+rVV10": -0.84, "optB88-vdW": -0.76, "RPBE": -0.67}}]}, {"dose": "N2H4", "sum": "3/2 N2H4(g) + 3 C* → 3 HCN(g) + 3/2 H2(g)", "steps": [{"step": "N2H4(g) → N2H4*", "times": "3/2", "rev-vdW-DF2": [-1.68, 0.0, 5.2, 5.1, 5.1], "r²SCAN+rVV10": [-1.89, 0.0, 5.2, 5.1, 5.1], "optB88-vdW": [-1.65, 0.0, 5.2, 5.1, 5.1], "RPBE": [-0.76, 0.0, 5.2, 5.1, 5.1]}, {"step": "N2H4* → NH2NH* + H*", "times": "3/2", "rev-vdW-DF2": [-0.39, 0.78, 6.8, 7.9, 8.7], "r²SCAN+rVV10": [-0.5, 0.8, 6.6, 7.7, 8.5], "optB88-vdW": [-0.36, 0.82, 6.4, 7.5, 8.4], "RPBE": [-0.23, 0.87, 5.8, 7.1, 8.0], "bonds_at_the_saddle": "N–H 1.52 Å", "log10_prefactor": 14.7}, {"step": "NH2NH* → NHNH* + H*", "times": "3/2", "rev-vdW-DF2": [-0.76, 0.62, 8.0, 8.9, 9.5], "r²SCAN+rVV10": [-0.84, 0.62, 8.0, 8.9, 9.5], "optB88-vdW": [-0.71, 0.68, 7.4, 8.4, 9.1], "RPBE": [-0.63, 0.73, 6.8, 7.9, 8.7], "bonds_at_the_saddle": "N–H 1.39 Å", "log10_prefactor": 14.3}, {"step": "NHNH* → 2 NH*", "times": "3/2", "rev-vdW-DF2": [-1.05, 0.84, 5.3, 6.8, 7.8], "r²SCAN+rVV10": [-1.18, 0.91, 4.7, 6.2, 7.3], "optB88-vdW": [-1.01, 0.8, 5.8, 7.1, 8.1], "RPBE": [-0.93, 0.84, 5.4, 6.8, 7.8], "bonds_at_the_saddle": "N–N 2.06 Å", "log10_prefactor": 14.2}, {"step": "NH* → H* + N*", "times": "3", "rev-vdW-DF2": [0.2, 1.38, 0.4, 2.7, 4.3], "r²SCAN+rVV10": [0.18, 1.46, -0.4, 2.0, 3.8], "optB88-vdW": [0.23, 1.43, -0.1, 2.3, 4.0], "RPBE": [0.2, 1.39, 0.3, 2.6, 4.3], "bonds_at_the_saddle": "N–H 1.49 Å", "log10_prefactor": 14.9}, {"step": "C* + N* → CN*", "times": "3", "rev-vdW-DF2": [0.56, 2.21, -10.8, -6.7, -3.8], "r²SCAN+rVV10": [0.61, 2.33, -12.1, -7.8, -4.7], "optB88-vdW": [0.42, 2.18, -10.5, -6.5, -3.6], "RPBE": [0.42, 2.14, -10.1, -6.1, -3.3], "bonds_at_the_saddle": "C–N 1.87 Å", "log10_prefactor": 12.7}, {"step": "CN* + H* → HCN*", "times": "3", "rev-vdW-DF2": [0.09, 0.72, 5.1, 6.4, 7.4], "r²SCAN+rVV10": [0.23, 0.79, 4.3, 5.8, 6.9], "optB88-vdW": [0.06, 0.73, 4.9, 6.3, 7.3], "RPBE": [0.06, 0.72, 5.1, 6.4, 7.4], "bonds_at_the_saddle": "C–H 1.50 Å", "log10_prefactor": 12.7}, {"step": "HCN* → HCN(g)", "times": "3", "rev-vdW-DF2": [2.2, 2.2, -6.0, -2.0, 0.8], "r²SCAN+rVV10": [2.47, 2.47, -8.9, -4.4, -1.2], "optB88-vdW": [2.07, 2.07, -4.7, -0.9, 1.7], "RPBE": [1.39, 1.39, 2.6, 5.1, 6.8], "log10_prefactor": 17.3}, {"step": "2 H* → H2*, with no saddle by assumption", "times": "3/2", "values": "as above"}, {"step": "H2* → H2(g)", "times": "3/2", "values": "as above"}]}]}, "competing_reactions": {"fastest_steps_of_each_reactant_and_ligand": {"Rh(acac)(CO)2*": [{"step": "Rh(acac)(CO)2* → Rh(acac)(CO)* + CO*", "rev-vdW-DF2": [-0.08, 0.23, 10.5, 10.9, 11.2], "r²SCAN+rVV10": [-0.06, 0.2, 10.8, 11.1, 11.4], "optB88-vdW": [-0.08, 0.22, 10.6, 11.0, 11.3], "RPBE": [-0.21, 0.2, 10.8, 11.2, 11.4], "bonds_at_the_saddle": "Rh–C 2.75 Å", "log10_prefactor": 12.9}, {"step": "Rh(acac)(CO)2* → Rh(CH3C(O)CHC(CH2)O)(CO)2* + H*", "values": "as above"}, {"step": "Rh(acac)(CO)2* → Rh(CO)2* + acac*", "rev-vdW-DF2": [0.15, 1.06, 2.7, 4.7, 6.0], "r²SCAN+rVV10": [0.22, 1.09, 2.3, 4.4, 5.8], "optB88-vdW": [0.14, 0.96, 3.7, 5.5, 6.8], "RPBE": [-0.12, 0.77, 5.7, 7.2, 8.2], "bonds_at_the_saddle": "Rh–O 2.65 Å", "log10_prefactor": 14.0}, {"step": "Rh(acac)(CO)2* → Rh(acac)(CO)2(g)", "rev-vdW-DF2": [4.09, 4.09, -23.7, -16.1, -10.8], "r²SCAN+rVV10": [4.88, 4.88, -32.2, -23.1, -16.7], "optB88-vdW": [4.0, 4.0, -22.8, -15.3, -10.1], "RPBE": [1.32, 1.32, 5.7, 8.2, 9.9], "log10_prefactor": 19.8}], "N2H4*": [{"step": "N2H4* → 2 NH2*", "rev-vdW-DF2": [-1.85, 0.42, 9.9, 10.6, 11.0], "r²SCAN+rVV10": [-2.01, 0.52, 8.8, 9.7, 10.3], "optB88-vdW": [-1.88, 0.37, 10.5, 11.0, 11.4], "RPBE": [-1.78, 0.36, 10.5, 11.0, 11.4], "bonds_at_the_saddle": "N–N 1.99 Å", "log10_prefactor": 14.2}, {"step": "acac* + N2H4* → Hacac* + NH2NH*", "rev-vdW-DF2": [-0.42, 0.39, 8.9, 9.4, 9.8], "r²SCAN+rVV10": [-0.47, 0.42, 8.6, 9.2, 9.6], "optB88-vdW": [-0.37, 0.39, 9.0, 9.5, 9.8], "RPBE": [-0.22, 0.57, 7.0, 7.9, 8.5], "bonds_at_the_saddle": "N–H 1.59 Å, O–H 1.09 Å", "log10_prefactor": 12.9}, {"step": "N2H4* → NH2NH* + H*", "values": "as above"}, {"step": "N2H4* → N2H4(g)", "rev-vdW-DF2": [1.68, 1.68, 0.0, 3.0, 5.0], "r²SCAN+rVV10": [1.89, 1.89, -2.2, 1.1, 3.4], "optB88-vdW": [1.65, 1.65, 0.3, 3.2, 5.2], "RPBE": [0.76, 0.76, 9.9, 11.1, 11.9], "log10_prefactor": 17.7}], "acac*": [{"step": "acac* → CH3C(O)CHC(CH2)O* + H*", "rev-vdW-DF2": [-0.43, 0.29, 10.1, 10.4, 10.6], "r²SCAN+rVV10": [-0.61, 0.18, 11.2, 11.3, 11.4], "optB88-vdW": [-0.36, 0.39, 9.0, 9.5, 9.8], "RPBE": [-0.03, 0.65, 6.2, 7.2, 7.9], "bonds_at_the_saddle": "C–H 1.43 Å", "log10_prefactor": 12.9}, {"step": "acac* + N2H4* → Hacac* + NH2NH*", "values": "as above"}], "CO*": [{"step": "CO* → CO(g)", "values": "as above"}, {"step": "CO* → C* + O*", "rev-vdW-DF2": [0.24, 2.0, -8.6, -5.0, -2.5], "r²SCAN+rVV10": [0.05, 2.01, -8.7, -5.1, -2.5], "optB88-vdW": [0.37, 2.13, -10.0, -6.1, -3.4], "RPBE": [0.64, 2.31, -11.9, -7.7, -4.8], "bonds_at_the_saddle": "C–O 1.87 Å", "log10_prefactor": 12.6}]}, "the_precursor_alone": {"about": "One dose and purge of the precursor on the clean face at 400 °C, in rev-vdW-DF2's simulation.", "gases_given_off_less_taken_up_per_nm2": {"CO(g)": 16, "H2(g)": 14, "Rh(acac)(CO)2(g)": -3.9}, "left_on_each_nm2": {"C*": 12}, "one_of_its_routes": "Rh(acac)(CO)2(g) → Rh(s) + 4 CO(g) + 7/2 H2(g) + 3 C*", "steps": [{"step": "Rh(acac)(CO)2(g) → Rh(acac)(CO)2*", "values": "as above"}, {"step": "Rh(acac)(CO)2* → Rh(CH3C(O)CHC(CH2)O)(CO)2* + H*", "values": "as above"}, {"step": "Rh(CH3C(O)CHC(CH2)O)(CO)2* → Rh(CO)2* + CH3C(O)CHC(CH2)O*", "values": "as above"}, {"step": "CH3C(O)CHC(CH2)O* → CH2C(O)CHC(CH2)O* + H*", "values": "as above"}, {"step": "CH2C(O)CHC(CH2)O* → CH2C(O)CHC(CH)O* + H*", "values": "as above"}, {"step": "CH2C(O)CHC(CH)O* → CH2C(O)CHC(C)O* + H*", "values": "as above"}, {"step": "CH2C(O)CHC(C)O* → CH2C(O)CHCO* + C*", "values": "as above"}, {"step": "CH2C(O)CHCO* → CHC(O)CHCO* + H*", "values": "as above"}, {"step": "CHC(O)CHCO* → CC(O)CHCO* + H*", "values": "as above"}, {"step": "CC(O)CHCO* → OCCHCO* + C*", "values": "as above"}, {"step": "Rh(CO)2* → Rh(CO)* + CO*", "values": "as above"}, {"step": "OCCHCO* → CHCO* + CO*", "values": "as above"}, {"step": "CHCO* → CO* + CH*", "values": "as above"}, {"step": "Rh(CO)* → Rh* + CO*", "values": "as above"}, {"step": "CO* → CO(g)", "times": "4", "values": "as above"}, {"step": "CH* → C* + H*", "values": "as above"}, {"step": "2 H* → H2*, with no saddle by assumption", "times": "7/2", "values": "as above"}, {"step": "H2* → H2(g)", "times": "7/2", "values": "as above"}, {"step": "Rh* → Rh(s)", "values": "as above"}]}, "by_thermodynamics": {"about": "Each reactant's most favourable overall reaction by itself or with the film, whatever its rate, among the calculated solids and this network's gases, by rev-vdW-DF2's free energy at 300 °C.", "Rh(acac)(CO)2": {"reaction": "Rh(acac)(CO)2(g) → Rh(s) + 13/4 C(s) + 2 CO2(g) + 7/4 CH4(g)", "electronic energy, and free energy at 200, 300 and 400 °C with each gas at 1 bar, in eV": {"rev-vdW-DF2": [-2.56, -4.16, -4.47, -4.76], "r²SCAN+rVV10": [-2.56, -4.16, -4.46, -4.75], "optB88-vdW": [-2.48, -4.07, -4.38, -4.67], "RPBE": [-2.2, -3.8, -4.1, -4.4]}, "agreement": "The functionals agree on the sign at 300 °C, where they differ by up to 0.37 eV, or 9% of its mean size."}, "N2H4": {"reaction": "N2H4(g) → 2 H2(g) + N2(g)", "electronic energy, and free energy at 200, 300 and 400 °C with each gas at 1 bar, in eV": {"rev-vdW-DF2": [-0.21, -1.88, -2.13, -2.38], "r²SCAN+rVV10": [-0.06, -1.73, -1.98, -2.23], "optB88-vdW": [-0.34, -2.0, -2.25, -2.51], "RPBE": [-0.4, -2.07, -2.32, -2.57]}, "agreement": "The functionals agree on the sign at 300 °C, where they differ by up to 0.34 eV, or 16% of its mean size."}}, "decomposition_in_the_gas": {"method": "Single points in Gaussian bases in our DFT code, on PBE0-D3(BJ) structures, for the single steps that a search with the learned potential OrbMol-v2 found likeliest. Saddles have transition-state theory's rates, and bonds that break without one a ceiling, from rejoining at every collision. The rates are for 10 Pa of the vapour in 100 Pa of N2, and are forward ones alone, so less is lost where the products rejoin. Surfaces, chains and routes of several steps aren't counted, and can be far faster. Against 5 measured rates of silanes' and aluminium alkyls' eliminations at high pressure, the rates were off by a mean factor of 18.1 in ωB97M-V, 19.8 in PBE0-D3(BJ) and 86.0 in r²SCAN-D4. As free-energy barriers, in ωB97M-V, 8 differences between them of over 0.2 eV (0.68 on average) were 29% off, and 100% had the right sign. So ωB97M-V missed our pass mark (tenfold, with differences under 50% off and 85% right in sign). No transition metal's rate was checked, nor the slowing at low pressure. These rates aren't in the simulation.", "Rh(acac)(CO)2": {"no_result": "It isn't given here."}, "N2H4": {"fastest_at_400_°C": "N2H4 → 2 NH2", "doubts": ["The total lacks N2H4 → NHNH + H2, which has no rate but may be faster."], "log10 of a ceiling on the calculated channels' forward rate per second at 200, 300 and 400 °C": {"ωB97M-V": [-16.7, -11.6, -8.0], "PBE0-D3(BJ)": [-16.1, -11.1, -7.6], "r²SCAN-D4": [-13.5, -9.0, -5.9], "ωB97M(2)": [-16.8, -11.7, -8.1], "CCSD(T)": [-15.6, -10.7, -7.3]}}}}, "simulated_growth": {"about": "Simulated every 25 °C. Growth is the metal's atoms a nm² in the last cycle, and counts from 0.15. It's unlimited, as in chemical vapour deposition, if it's over 30 or if a dose of the precursor by itself still deposits over a quarter as much after 200 to 1,900 s of it, on the shared steps, which lack any traps or routes that this cycle's add. That deposit may then still be changing, by tenfold or more. What one reactant deposits otherwise is named at about that share, and etching is a net loss of the metal. Such rates assume an endless supply of gas. Self-limited growth needn't be saturated, since the cycle may clear the residues that stop a reactant by itself. A window is where growth is self-limited, the metal's share of the deposit is within 9 at.% of the film's, the precursor doesn't go on depositing with its residues, and no foreign solid is named. One is named only if it's favoured at the end of every dose (in unlimited growth, of the precursor's), among the elements and the incomplete set of compounds, nearly all binary, that were calculated. The face also has to hold over one atom a nm² of each of its foreign elements, even if only in whole ligands, so a solid may be favoured within a window too. Of several, the one that gains most for each of its atoms is named, though another may be more stable. All four functionals put every checked deposition from a halide, a carbonyl or RuO4 too far uphill, by about half of its enthalpy's mean size, so a lack of growth, or etching, may be false even where they agree.", "doubt": "The precursor's carbon has no sink in the model's main runs, so any that stays shuts the face, and limits the growth by assumption. A lack of deposition by the precursor alone, or a window's upper end, is therefore no sign that it's stable. In the other limit, if its carbon can also become graphite with no barrier, which may be too easy, the precursor alone first goes on depositing at 125 °C in rev-vdW-DF2. Only bare C atoms and chains become graphite, so any other fragments can jam the face, and delay that by over 100 K. Near or below the simulated amounts of C*, DFT's layers rebuild the face or react, so their saturation is unsure, and a real face may go on reacting.", "rev-vdW-DF2": {"outcomes": {"50 to 325 °C": "no growth of Rh, with solid C favoured", "350 to 400 °C": "self-limited growth, with solid C favoured", "425 to 650 °C": "self-limited growth"}, "°C": [100, 150, 200, 250, 300, 350, 400], "Rh in a cycle": [0, 0, 0, 0.0058, 0.02, 0.18, 1.4], "Rh from the precursor alone, with no sink for its carbon": [0.0092, 0.02, 0, 0, 0, 0, 0], "Rh from the precursor alone, if its residues can form solids, and its carbon graphite, with no barrier": [0.0055, 1.6, 5.9, 91, 1600, 15000, 83000], "C left in broken ligands by its first dose": [10, 13, 11, 12, 12, 12, 12], "at_325_°C_where_the_cycles_give_no_growth": {"left_on_each_nm2": {"C*": 11, "N*": 6.7, "CHC*": 0.38}, "most_limiting_step": "C* + N* → CN*, in the dose and purge of N2H4. Its barrier on the bare face is 2.21 eV. Made ten times faster both ways, it raises the growth a few cycles later from 0.059 to 0.51, the most of 46 tried that pile up no residue. Over the last 20 of 200 more cycles the mean growth is 0.51 with that haste, and 0.059 without."}}, "r²SCAN+rVV10": {"outcomes": {"50 to 275 °C": "no growth of Rh, with solid C favoured", "300 to 425 °C": "self-limited growth, with solid C favoured", "450 to 650 °C": "self-limited growth"}, "°C": [100, 150, 200, 250, 300, 350, 400], "Rh in a cycle": [0, 0, 0.0083, 0.057, 0.23, 0.51, 0.95], "Rh from the precursor alone, with no sink for its carbon": [0, 0, 0, 0, 0, 0, 0], "Rh from the precursor alone, if its residues can form solids, and its carbon graphite, with no barrier": [0, 0.013, 3.5, 12, 160, 1700, 15000], "C left in broken ligands by its first dose": [10, 11, 16, 11, 12, 12, 12], "at_275_°C_where_the_cycles_give_no_growth": {"left_on_each_nm2": {"C*": 11, "N*": 6.5, "CHC*": 0.43}, "most_limiting_step": "N2H4* → NH2NH* + H*, in the dose and purge of N2H4. Its barrier on the bare face is 0.80 eV. Made ten times faster both ways, it raises the growth a few cycles later from 0.12 to 0.84, the most of 36 tried that pile up no residue. Over the last 20 of 200 more cycles the mean growth is 0.84 with that haste, and 0.12 without."}}, "optB88-vdW": {"outcomes": {"50 to 325 °C": "no growth of Rh, with solid C favoured", "350 to 400 °C": "self-limited growth, with solid C favoured", "425 to 650 °C": "self-limited growth"}, "°C": [100, 150, 200, 250, 300, 350, 400], "Rh in a cycle": [0, 0, 0, 0, 0.024, 0.17, 1.4], "Rh from the precursor alone, with no sink for its carbon": [0.009, 0, 0, 0, 0, 0, 0], "Rh from the precursor alone, if its residues can form solids, and its carbon graphite, with no barrier": [0.0093, 0.096, 4.3, 40, 760, 10000, 82000], "C left in broken ligands by its first dose": [11, 16, 14, 12, 12, 12, 12], "at_325_°C_where_the_cycles_give_no_growth": {"left_on_each_nm2": {"C*": 11, "N*": 6.2, "CHC*": 0.61, "C2*": 0.073}, "most_limiting_step": "C* + N* → CN*, in the dose and purge of N2H4. Its barrier on the bare face is 2.18 eV. Made ten times faster both ways, it raises the growth a few cycles later from 0.072 to 0.45, the most of 43 tried that pile up no residue. Over the last 20 of 200 more cycles the mean growth is 0.45 with that haste, and 0.072 without."}}, "RPBE": {"outcomes": {"50 to 425 °C": "no growth of Rh, with solid C favoured", "450 to 650 °C": "self-limited growth"}, "°C": [100, 150, 200, 250, 300, 350, 400], "Rh in a cycle": [0, 0, 0, 0, 0, 0, 0.052], "Rh from the precursor alone, with no sink for its carbon": [0, 0, 0, 0, 0, 0, 0], "Rh from the precursor alone, if its residues can form solids, and its carbon graphite, with no barrier": [0.13, 1.7, 1.7, 2.6, 1.1, 0.52, 0.28], "C left in broken ligands by its first dose": [5.7, 4.3, 5.2, 5.8, 5.3, 4.8, 4.5], "at_400_°C_where_the_cycles_give_no_growth": {"left_on_each_nm2": {"C*": 6.7, "N*": 1.0}, "most_limiting_step": "C* + N* → CN*, in the dose and purge of N2H4. Its barrier on the bare face is 2.14 eV. Made ten times faster both ways, it raises the growth a few cycles later from 0.052 to 0.31, the most of 43 tried that pile up no residue. Over the last 20 of 200 more cycles the mean growth is 0.31 with that haste, and 0.052 without."}}, "rev-vdW-DF2, if every adsorbate crowds every other": {"50 to 375 °C": "no growth of Rh, with solid C favoured", "400 to 450 °C": "self-limited growth, with solid C favoured", "475 to 650 °C": "self-limited growth"}}, "one_simulated_cycle": {"about": "Cycle 4 of rev-vdW-DF2's simulation at 375 °C, on each nm². Only the largest amounts are given.", "doses": [{"dose": "Rh(acac)(CO)2", "gases_given_off_less_taken_up": {"CO(g)": 2.1, "H2(g)": 1.9, "N2(g)": 0.62, "Rh(acac)(CO)2(g)": -0.53}, "left_after_its_purge": {"C*": 12, "N*": 4.0}}, {"dose": "N2H4", "gases_given_off_less_taken_up": {"H2(g)": 140000, "N2H4(g)": -68000, "N2(g)": 68000, "NH3(g)": 35, "HCN(g)": 1.6, "NHNH(g)": 0.029, "C2H2(g)": 0.013}, "left_after_its_purge": {"C*": 10, "N*": 5.3}}]}, "simulated_window_up_to_400_°C": {"rev-vdW-DF2": "none", "r²SCAN+rVV10": "none", "optB88-vdW": "none", "RPBE": "none", "agreement": "No functional has one.", "rev-vdW-DF2, if every adsorbate crowds every other": "none", "self-limited growth, without the window's other conditions": {"rev-vdW-DF2": "350 to 400 °C", "r²SCAN+rVV10": "300 to 400 °C", "optB88-vdW": "350 to 400 °C", "RPBE": "none"}}}